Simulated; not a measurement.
{"title": "B(CH₃)₃(g) → B(CH₃)₂* + CH₃*, at two bonded surface atoms (bare Ge and bare Ge) on otherwise H-covered Ge(110)", "sort": "dissociative adsorption", "process": "epitaxy on Ge from the vapour, or its doping, pretreatment or contamination", "equation": "B(CH₃)₃(g) → B(CH₃)₂* + CH₃*", "surface": "H-covered Ge(110): unreconstructed. Each dangling bond bears H, except at the reacting site. The site is two bonded surface atoms (Ge and Ge), which are bare. What it costs to uncover a site isn't counted. In the equation, * marks a group on the surface.", "molecules": ["trimethylborane"], "series": [{"series": "dissociative adsorption, as the reaction changes (crystal: Ge; face: (110); cover of the other sites: H; at two bonded surface atoms (bare Ge and bare Ge))", "what_changes": "the reaction", "here": "B(CH₃)₃(g) → B(CH₃)₂* + CH₃*"}, {"series": "dissociative adsorption, as the crystal changes (reaction: B(CH₃)₃(g) → B(CH₃)₂* + CH₃*; face: (110); cover of the other sites: H; site: two bonded surface atoms)", "what_changes": "the crystal", "here": "Ge, at two bonded surface atoms (bare Ge and bare Ge)"}, {"series": "dissociative adsorption, as the face changes (reaction: B(CH₃)₃(g) → B(CH₃)₂* + CH₃*; crystal: Ge; cover of the other sites: H)", "what_changes": "the face", "here": "(110), at two bonded surface atoms (bare Ge and bare Ge)"}], "method": {"slab": "The slab has 5 atomic layers, and was built at the bulk's r²SCAN+rVV10 lattice constants. Its lowest layer is held, as is the underside's ending of H. The top's reconstruction and cover were chosen, and weren't tested against others. For this record DFT relaxed all but the 24 held atoms of the slab's 82 (Ge₆₀H₂₂), in a periodic cell of 12.00 by 11.31 Å at 90° (1.36 nm²) that is 27.5 Å high.", "dft": "Plane-wave PAW DFT in our DFT code, with a cutoff of 510 eV (around which the plane waves fade out), a 2×2 mesh of k-points shifted from Γ by 0.5 and 0.5 of a step, Gaussian smearing of 0.02 eV and a dipole correction. Each gas is one molecule in a box, at the same cutoff. Structures were converged on r²SCAN+rVV10's own forces, to 0.03 eV/Å unless a doubt says otherwise, by our optimiser, in which a learned potential only chooses the next point. Each energy is then a single point with a search for lower electronic states, magnetic ones included. The values in HSE06-D3(BJ), rev-vdW-DF2 and RPBE are such single points on r²SCAN+rVV10's structures, and not those methods' own minima or saddles. RPBE has no dispersion term, so can put a state that dispersion binds, as it does a large adsorbed molecule, far too high.", "search": "Paths were searched with the potential PET-MAD (PET-MAD-S 1.6, learned from r²SCAN without spin), with D3(BJ) added. From 2 choices of reacting atoms it relaxed 108 poses with the bonds half made, tried to climb from 14 of them to saddles, and drove the bonds from 10 other starts, and found 19 paths, repeats included. One of the lowest paths was then tried in DFT. Each saddle has a negative curvature in DFT, and was followed down on both sides. A lower path, or another reaction altogether, may exist. Any barrier between the gas and the path's start wasn't searched for in DFT.", "clusters": "A value “on a cluster” is the slab's in HSE06-D3(BJ), plus the named method's less HSE06-D3(BJ)'s on C3H21BGe6, which is cut from each structure around the reacting atoms, with H on its 10 cut bonds. A gas is its own cluster. Those runs are our DFT code's, all-electron and scalar-relativistic, with the functionals in x2c-TZVPPall with added diffuse functions, and with no counterpoise correction. Whatever the cluster leaves out, such as most of a molecule's binding by dispersion, stays the hybrid's. As a test of the cut, the change from r²SCAN+rVV10 to HSE06-D3(BJ) in the barrier differs by 0.02 eV between cluster and slab, or 3% of that value.", "zero_point_terms": "They are harmonic, from the vibrations of 13 atoms at and around the reacting bonds, with all the others held. Each is for r²SCAN+rVV10's own states, and needn't suit a method whose value is between others. None is given for a value whose free molecule isn't wholly among those atoms.", "warnings": "The optimiser's points go through the program's interface for dynamics, which can warn of a trajectory's energy whenever the search jumps to an unrelated structure. A real change of electronic state at a given structure shows against its single point, and is then listed as a doubt."}, "known_errors": ["This sort of step missed our check against measurements. Against 3 measured activation energies of hydrides' and HCl's sticking on Si(001) and Ge(001), with zero-point terms added and the lowest of our mechanisms for each, r²SCAN+rVV10 was off by 0.33 eV on average (98% of their mean size), and too low in each. On the same structures the error was 0.26 eV (77%) in HSE06-D3(BJ), 0.21 eV (62%) in rev-vdW-DF2, 0.19 eV (57%) in RPBE. An apparent activation energy of sticking is only a rough measure of the saddle's energy from the gas.", "In 94 random steps of this kind, a second search with two to four times the tries found a path more than 0.1 eV lower, or one with no barrier, in 6, where barriers averaged 1.0 eV. Six slower ones hadn't ended, and neither search can find a mechanism that wasn't among its routes.", "On our structures, mostly of non-metals, VASP's single points repeated 133 of r²SCAN+rVV10's barriers to 0.008 eV on average (1% of their mean size), and 159 reaction energies to 0.012 eV (1%). A finer k-mesh moved such values by under 0.01 eV on average (under 1%), and by 0.17 eV at most.", "Energies are electronic ones, extrapolated to no smearing, with no zero-point, thermal or entropy terms and no spin–orbit coupling. They hold for this slab and coverage, and the slab's size wasn't varied for this case."], "reacting_bonds": {"site_and_mechanism": "B(CH₃)₂ goes to a surface Ge atom and CH₃ to the other", "bonds_to_form": ["B83–Ge4", "C84–Ge8"], "bonds_to_break": ["B83–C84"]}, "outcome": "One saddle was found on the path.", "values": [{"quantity": "barrier", "definition": "The energy of the saddle less that of the path's start.", "eV": {"r²SCAN+rVV10": 0.69, "HSE06-D3(BJ)": 0.76, "rev-vdW-DF2": 0.86, "RPBE": 1.21, "ωB97M-V on a cluster": 0.86}, "agreement": "The slab's 3 methods with dispersion span 0.17 eV, or 25% of r²SCAN+rVV10's value.", "zero_point_term_to_add_eV": {"r²SCAN+rVV10": -0.03}}, {"quantity": "saddle's energy from the gas", "definition": "The energy of the saddle less that of the reactants apart. It's negative where the saddle lies below the gas's level.", "eV": {"r²SCAN+rVV10": 0.33, "HSE06-D3(BJ)": 0.3, "rev-vdW-DF2": 0.53, "RPBE": 1.46, "ωB97M-V on a cluster": 0.41}, "agreement": "The slab's 3 methods with dispersion agree on the sign, and span 0.23 eV, or 70% of r²SCAN+rVV10's value. RPBE, without dispersion, has the same sign as r²SCAN+rVV10."}, {"quantity": "reverse barrier", "definition": "The energy of the saddle less that of the path's end.", "eV": {"r²SCAN+rVV10": 1.5, "HSE06-D3(BJ)": 1.6, "rev-vdW-DF2": 1.31, "RPBE": 1.46, "ωB97M-V on a cluster": 1.69}, "agreement": "The slab's 3 methods with dispersion span 0.29 eV, or 19% of r²SCAN+rVV10's value.", "zero_point_term_to_add_eV": {"r²SCAN+rVV10": -0.04}}, {"quantity": "largest rise", "definition": "Each method's own largest rise from one state to a later one, between the reactants and the products, among the states that it calculated. In r²SCAN+rVV10 it's from the path's start to the saddle.", "eV": {"r²SCAN+rVV10": 0.69, "HSE06-D3(BJ)": 0.76, "rev-vdW-DF2": 0.86, "RPBE": 1.46, "ωB97M-V on a cluster": 0.86}, "agreement": "The slab's 3 methods with dispersion span 0.17 eV, or 25% of r²SCAN+rVV10's value.", "zero_point_term_to_add_eV": {"r²SCAN+rVV10": -0.03}}, {"quantity": "adsorption energy", "definition": "The energy of the path's start less that of the reactants apart. It's negative where the gas binds, before it reacts. Only places near the reacting sites were searched.", "eV": {"r²SCAN+rVV10": -0.36, "HSE06-D3(BJ)": -0.46, "rev-vdW-DF2": -0.33, "RPBE": 0.25, "ωB97M-V on a cluster": -0.44}, "agreement": "The slab's 3 methods with dispersion agree on the sign, and span 0.13 eV, or 36% of r²SCAN+rVV10's value. RPBE, without dispersion, has the opposite sign to r²SCAN+rVV10."}, {"quantity": "reaction energy", "definition": "The energy of the path's end less that of the reactants apart. It's negative where the step releases energy. The product is the minimum in which this path ends, and may not be the lowest.", "eV": {"r²SCAN+rVV10": -1.18, "HSE06-D3(BJ)": -1.29, "rev-vdW-DF2": -0.77, "RPBE": 0.01, "ωB97M-V on a cluster": -1.28}, "agreement": "The slab's 3 methods with dispersion agree on the sign, and span 0.52 eV, or 44% of r²SCAN+rVV10's value."}], "rate_constants": {"about": "log₁₀ of rates in s⁻¹ over one saddle at one site, by harmonic transition-state theory. Each takes its method's energies, and r²SCAN+rVV10's quantum vibrations of the atoms that the zero-point terms cover, with those under 50 cm⁻¹ raised to that. The spread is that of the methods with dispersion. It isn't the whole error, since tunnelling, other paths, anharmonic motion and the other atoms' entropy are left out. None is given where a barrier is too low for the theory, or from a molecule that the method binds by under 3kT. They haven't been checked against measurements, and aren't rates of growth or etching.", "tables": [{"of": "From the path's start over the saddle. The molecule can desorb instead, so this doesn't rank gases by how readily they react.", "rates": [{"celsius": 300, "log10_per_second": {"r²SCAN+rVV10": 6.3, "HSE06-D3(BJ)": 5.7, "rev-vdW-DF2": 4.8, "RPBE": null, "ωB97M-V on a cluster": 4.8}, "spread_in_decades": 1.5}, {"celsius": 400, "log10_per_second": {"r²SCAN+rVV10": 7.2, "HSE06-D3(BJ)": 6.6, "rev-vdW-DF2": 5.9, "RPBE": null, "ωB97M-V on a cluster": 5.9}, "spread_in_decades": 1.3}, {"celsius": 500, "log10_per_second": {"r²SCAN+rVV10": 7.8, "HSE06-D3(BJ)": 7.4, "rev-vdW-DF2": 6.7, "RPBE": null, "ωB97M-V on a cluster": 6.7}, "spread_in_decades": 1.1}]}, {"of": "Backwards from the path's end over the saddle.", "rates": [{"celsius": 300, "log10_per_second": {"r²SCAN+rVV10": -0.3, "HSE06-D3(BJ)": -1.1, "rev-vdW-DF2": 1.4, "RPBE": 0.1, "ωB97M-V on a cluster": -1.9}, "spread_in_decades": 3.3}, {"celsius": 400, "log10_per_second": {"r²SCAN+rVV10": 1.7, "HSE06-D3(BJ)": 0.9, "rev-vdW-DF2": 3.1, "RPBE": 2.0, "ωB97M-V on a cluster": 0.3}, "spread_in_decades": 2.8}, {"celsius": 500, "log10_per_second": {"r²SCAN+rVV10": 3.1, "HSE06-D3(BJ)": 2.5, "rev-vdW-DF2": 4.4, "RPBE": 3.4, "ωB97M-V on a cluster": 1.9}, "spread_in_decades": 2.5}]}]}, "states": {"about": "All of these are r²SCAN+rVV10's, unless a key names another method. An atom's number is its place in the cell, and a bonded neighbour is any atom within about 1.3 times the sum of the covalent radii, which at a saddle can be a mere contact. Energies count from the surface before the step, with any arriving gas far away. An imaginary wavenumber is from DFT's curvature along a direction that the optimiser's model gave, so its size is a lower limit. Stiff vibrations are the harmonic ones above 1300 cm⁻¹, of the atoms around the reacting bonds alone. Bader's charges are left out where their basins were doubtful, and on a slab with covalent bonds between like atoms, where their signs can mislead. Löwdin's are on another scale, and are too positive by the electrons that their orbitals miss, as their mean shows. A slab's gap and edges are those of the whole thin slab at its k-points, surface states and underside included, so they aren't the material's own. Those points omit Γ, so they can overstate even the slab's gap, and serve only to compare states. Where a molecule has no bound empty level, its LUMO is a state of its box. The dipole is the whole cell's, and is positive where its positive end is on top.", "in_order": [{"state": "the surface before the step", "is": "a minimum", "bonded_neighbours_Å": {"Ge4": "Ge8 2.43, Ge7 2.43, Ge16 2.43", "Ge8": "Ge4 2.43, Ge5 2.50, Ge20 2.57"}, "loewdin_charges_e": {"Ge4": 0.18, "Ge8": -0.08, "mean of all atoms": 0.03}, "gap_eV": {"r²SCAN+rVV10": 0.98, "HSE06-D3(BJ)": 1.33}, "band_edges_from_the_vacuum_eV": {"r²SCAN+rVV10": {"highest_filled": -5.0, "lowest_empty": -4.02}, "HSE06-D3(BJ)": {"highest_filled": -5.14, "lowest_empty": -3.81}}, "dipole_e_Å": -0.06}, {"state": "the arriving gas", "is": "a molecule of BC₃H₉", "lengths_Å": {"B83–C84": 1.57}, "stiff_vibrations_per_cm": [1317, 1442, 1470, 2993, 3061, 3101], "bonded_neighbours_Å": {"B83": "C92 1.57, C88 1.57, C84 1.57", "C84": "H86 1.09, H87 1.09, H85 1.10, B83 1.57"}, "loewdin_charges_e": {"B83": 0.45, "C84": -0.63, "mean of all atoms": 0.03}, "homo_lumo_gap_eV": {"r²SCAN+rVV10": 6.68, "HSE06-D3(BJ)": 7.56}}, {"state": "the path's start", "is": "a minimum", "energy_eV": -0.36, "lengths_Å": {"B83–Ge4": 3.77, "C84–Ge8": 3.35, "B83–C84": 1.57}, "stiff_vibrations_per_cm": [1302, 1436, 1453, 2976, 3023, 3073], "bonded_neighbours_Å": {"Ge4": "Ge8 2.43, Ge7 2.50, Ge16 2.57", "Ge8": "Ge4 2.43, Ge5 2.43, Ge20 2.44", "B83": "C88 1.56, C92 1.57, C84 1.57", "C84": "H86 1.09, H87 1.10, H85 1.10, B83 1.57"}, "loewdin_charges_e": {"Ge4": -0.1, "Ge8": 0.2, "B83": 0.42, "C84": -0.62, "mean of all atoms": 0.03}, "gap_eV": {"r²SCAN+rVV10": 1.07, "HSE06-D3(BJ)": 1.42}, "dipole_e_Å": 0.03}, {"state": "the saddle", "is": "a saddle", "energy_eV": 0.33, "lengths_Å": {"B83–Ge4": 2.38, "C84–Ge8": 2.16, "B83–C84": 1.98}, "angles_deg": {"C84–B83–Ge4": 119, "B83–C84–Ge8": 70}, "imaginary_wavenumber_per_cm": 293, "stiff_vibrations_per_cm": [1427, 1447, 3023, 3078, 3151], "bonded_neighbours_Å": {"Ge4": "B83 2.38, Ge7 2.47, Ge8 2.52, Ge16 2.52", "Ge8": "C84 2.16, B83 2.37, Ge5 2.46, Ge20 2.48, Ge4 2.52", "B83": "C88 1.58, C92 1.58, C84 1.98, Ge8 2.37, Ge4 2.38", "C84": "H87 1.09, H85 1.09, H86 1.09, B83 1.98, Ge8 2.16"}, "loewdin_charges_e": {"Ge4": -0.05, "Ge8": 0.32, "B83": 0.18, "C84": -0.6, "mean of all atoms": 0.03}, "gap_eV": {"r²SCAN+rVV10": 1.72, "HSE06-D3(BJ)": 2.09}, "dipole_e_Å": 0.21}, {"state": "the path's end", "is": "a minimum", "energy_eV": -1.18, "lengths_Å": {"B83–Ge4": 2.09, "C84–Ge8": 1.97, "B83–C84": 3.88}, "stiff_vibrations_per_cm": [1447, 1448, 3036, 3121, 3131], "bonded_neighbours_Å": {"Ge4": "B83 2.09, Ge7 2.44, Ge8 2.45, Ge16 2.46", "Ge8": "C84 1.97, Ge5 2.44, Ge4 2.45, Ge20 2.45", "B83": "C92 1.56, C88 1.56, Ge4 2.09", "C84": "H86 1.09, H87 1.09, H85 1.09, Ge8 1.97"}, "loewdin_charges_e": {"Ge4": 0.06, "Ge8": 0.28, "B83": 0.23, "C84": -0.67, "mean of all atoms": 0.03}, "gap_eV": {"r²SCAN+rVV10": 1.99, "HSE06-D3(BJ)": 2.4}, "dipole_e_Å": 0.26}]}, "structures": {"about": "Positions in Å of the reacting groups and the atoms that hold them, with the vacuum along +z. The slab is periodic in its plane, so two bonded atoms may be printed a cell apart. The minima and saddles are r²SCAN+rVV10's.", "the path's start": "Ge4 1.89 3.95 15.66; Ge5 5.95 4.23 15.14; Ge7 0.05 5.58 15.20; Ge8 3.77 5.27 14.85; Ge16 2.05 2.91 13.31; Ge20 3.97 7.08 13.22; B83 3.52 5.76 18.53; C84 4.38 6.83 17.76; H85 4.61 7.62 18.49; H86 5.34 6.47 17.38; H87 3.83 7.35 16.96; C88 4.18 4.44 19.05; H89 5.25 4.53 19.26; H90 3.67 3.98 19.91; H91 4.10 3.72 18.23; C92 2.01 6.06 18.86; H93 1.55 6.84 18.25; H94 1.39 5.17 18.84; H95 1.98 6.41 19.90", "the saddle": "Ge4 1.83 4.04 15.59; Ge5 6.03 4.17 15.08; Ge7 0.00 5.64 15.15; Ge8 3.90 5.40 15.11; Ge16 2.03 2.89 13.35; Ge20 3.98 7.07 13.27; B83 3.10 5.07 17.32; C84 4.29 6.59 16.86; H85 4.52 6.38 17.91; H86 5.29 6.79 16.44; H87 3.68 7.48 16.79; C88 3.87 3.91 18.07; H89 4.52 4.32 18.86; H90 3.12 3.29 18.56; H91 4.48 3.25 17.46; C92 1.98 5.88 18.08; H93 1.56 6.72 17.54; H94 1.16 5.22 18.37; H95 2.42 6.27 19.00", "the path's end": "Ge4 1.99 4.19 15.33; Ge5 6.01 4.25 15.16; Ge7 0.02 5.62 15.18; Ge8 3.98 5.61 15.24; Ge16 2.00 2.83 13.28; Ge20 4.00 7.05 13.26; B83 1.96 3.38 17.26; C84 4.04 6.64 16.92; H85 4.13 5.94 17.75; H86 4.89 7.31 16.92; H87 3.12 7.22 17.03; C88 3.28 3.00 18.01; H89 3.36 3.66 18.88; H90 3.17 1.99 18.44; H91 4.21 3.04 17.45; C92 0.62 3.41 18.05; H93 0.46 4.46 18.33; H94 -0.26 3.13 17.47; H95 0.65 2.83 18.98"}, "run_times": ["relaxations with the learned potential PET-MAD and D3(BJ) (82 atoms): 18 s on 8 vCPUs (Intel Xeon).", "search for the step's paths with the learned potential PET-MAD and D3(BJ) (95 atoms): 2,276 s on 16 vCPUs (AMD EPYC).", "r²SCAN+rVV10 relaxation in our DFT code, with the learned potential PET-MAD choosing the steps, 3 runs (82 to 95 atoms): 90 to 175 s each on 16 vCPUs (AMD EPYC).", "r²SCAN+rVV10 single point in our DFT code, with a search for lower electronic states, 6 runs (82 to 95 atoms): 132 to 219 s each on 16 vCPUs (AMD EPYC, Intel Xeon).", "r²SCAN+rVV10 relaxation of a molecule in our DFT code, with the learned potential PET-MAD choosing the steps (13 atoms): 23 s on 8 vCPUs (AMD EPYC).", "r²SCAN+rVV10 single point of a molecule in our DFT code, with a search for lower electronic states (13 atoms): 23 s on 8 vCPUs (AMD EPYC).", "r²SCAN+rVV10 search for saddles and their ends in our DFT code, with the learned potential PET-MAD choosing the steps (95 atoms): 1,092 s on 16 vCPUs (AMD EPYC).", "rev-vdW-DF2 single point of a molecule in our DFT code, with a search for lower electronic states (13 atoms): 14 s on 8 vCPUs (AMD EPYC).", "RPBE single point of a molecule in our DFT code, with a search for lower electronic states (13 atoms): 8 s on 8 vCPUs (AMD EPYC).", "HSE06-D3(BJ) single point of a molecule in our DFT code, with a search for lower electronic states (13 atoms): 18 s on 8 vCPUs (AMD EPYC).", "rev-vdW-DF2 single point in our DFT code, with a search for lower electronic states (82 atoms): 182 s on 16 vCPUs (AMD EPYC).", "RPBE single point in our DFT code, with a search for lower electronic states (82 atoms): 160 s on 16 vCPUs (Intel Xeon).", "HSE06-D3(BJ) single point in our DFT code, with a search for lower electronic states (82 atoms): 23 s on one H200.", "rev-vdW-DF2 single points on 3 structures in our DFT code, with a search for lower electronic states (95 atoms): 652 s on 16 vCPUs (AMD EPYC 9755).", "RPBE single points on 3 structures in our DFT code, with a search for lower electronic states (95 atoms): 431 s on 16 vCPUs (AMD EPYC).", "HSE06-D3(BJ) single points on 3 structures in our DFT code, with a search for lower electronic states (95 atoms): 2,509 s on 16 vCPUs (AMD EPYC).", "r²SCAN+rVV10 force constants by finite differences in our DFT code, 4 runs (82 to 95 atoms): 572 to 3,100 s each on 16 vCPUs (AMD EPYC, AMD EPYC 9755, Intel Xeon Platinum 8488C).", "r²SCAN+rVV10 force constants by finite differences in our DFT code (13 atoms): 209 s on 8 vCPUs (AMD EPYC).", "single points of a molecule or a capped cluster in HSE06-D3(BJ), ωB97M-V, r²SCAN+rVV10, in a triple-zeta basis, in our DFT code, 5 runs (13 to 31 atoms): 6 to 64 s each on 8 vCPUs (AMD EPYC, AMD EPYC 9755, Intel Xeon)."]}